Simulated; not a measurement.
{"formula": "V3ZnN", "space_group": "Cmcm", "property": "magnetic moments under pressure", "method": {"name": "r²SCAN, from cells of slightly less and more volume with the shape and atoms relaxed, at 0 K", "program": "dft", "known_error": "In our tests of r²SCAN on three strongly magnetic metals, the net moment's fall with pressure was within 12% of the measured one in two of them, but three times too small in YFe₂, and in 29 crystals whose d ln m/d ln V was 1 or more, another meta-GGA found no magnetic order in half, and typically differed by a factor of two in the rest."}, "caution": "The crystal's structure or ground state is in some doubt; see the notes after the results.", "values": {"log_moment_slope_with_log_volume": 11.9, "hydrostatic_bulk_modulus_GPa": 165}, "structure": {"cell": {"a": 2.89, "b": 10.073, "c": 8.073}, "sites": [["V", "4c", 0, 0.0335, 0.25], ["V", "8f", 0, 0.3709, 0.026], ["Zn", "4c", 0, 0.7524, 0.25], ["N", "4a", 0, 0, 0]], "relaxed_in": "r²SCAN", "starting_structure": "a calculated one from the Alexandria database"}, "ground_state": {"method": "r²SCAN", "program": "dft", "energy_above_hull_meV_per_atom": 73, "magnetic_order": "antiferromagnetic"}, "notes_on_the_results": {"notes": ["With 2% less and more volume (steps of 0.02 in ln V), and the shape and atoms relaxed, in the same magnetic order, the pressure changes by +3.39 and −3.22 GPa, which is a bulk modulus of 165 GPa. Each 1% of volume changes a by 0.36%, b by 0.31% and c by 0.33%.", "The integral of the spin density's size, which is 0.38 μB per atom, changes by −27.21% when squeezed and by +20.58% when stretched, so d ln m/d ln V is 11.95.", "The remaining notes are on the crystal's structure and ground state.", "DFT often gives a metal weak moments that the real one lacks, so this one's may not be real."]}, "run_times": {"this_property": ["r²SCAN relaxation in a fixed cell, 10 runs (10 atoms, 800 k-points, spin-polarised): from 42 s (4 steps) to 2.9 min (6 steps) on 16 vCPUs, summing to 13 min."]}}